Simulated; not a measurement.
{"formula": "CrAu5", "space_group": "Cm", "property": "Bader charges", "method": {"name": "r²SCAN, with Bader's analysis of the density", "program": "our DFT code", "known_error": "In our tests on over 100 crystals, our DFT code's and VASP's mean charges of an element differed by 0.01 e in the median, and by about 0.3 e at most, in perchlorates, where our DFT code's match a calculation with all the electrons."}, "notes": ["Sites are numbered by element in the order of the structure's list, and are given only where an element's atoms differ by 0.05 e or more.", "A Bader charge is not an oxidation state: in a salt it's usually smaller, and in an alloy it also counts how the atoms share the space.", "Our own script averages the atoms' charges, and gives any maximum of the density on a bond between two like atoms of a non-metal or metalloid to those atoms.", "Electrons between the atoms, as in an electride, count as an atom's unless the density has a maximum there.", "The values leave out spin–orbit coupling.", "The remaining notes are on the crystal's structure and ground state.", "r²SCAN puts the magnetic metals Cr, Fe and Co too low in energy beside many of their compounds, so one that has been made can seem unstable, most of all where that element is among its competing phases.", "r²SCAN can give a metal moments that are too large, or that the real one lacks, and can choose the wrong order."], "caution": "The crystal's structure or ground state is in some doubt; see the notes after the results.", "structure": {"cell": {"a": 10.825, "b": 2.909, "c": 6.874, "beta": 106.95}, "sites": [["Cr", "2a", 0, 0, 0], ["Au", "2a", 0.049, 0, 0.605], ["Au", "2a", 0.3361, 0, 0.6766], ["Au", "2a", 0.3867, 0, 0.2612], ["Au", "2a", 0.6634, 0, 0.3279], ["Au", "2a", 0.7133, 0, 0.9374]], "relaxed_in": "r²SCAN", "starting_structure": "a calculated one from the Alexandria database"}, "values": {"mean_charges_e": {"Cr": 0.94, "Au": -0.19}, "charges_of_unlike_sites_e": {"Au1": -0.06, "Au2": -0.24, "Au3": -0.2, "Au4": -0.22, "Au5": -0.22}, "mean_basin_volumes_Å3": {"Cr": 11.6, "Au": 18.4}}, "ground_state": {"method": "r²SCAN", "program": "our DFT code", "energy_above_hull_meV_per_atom": 42, "magnetic_order": "antiferromagnetic"}, "notes_on_the_results": {"notes": ["The remaining notes are on the crystal's structure and ground state.", "Started from a learned potential's guess instead, DFT relaxes the crystal into another form, with space group C2/m and 17.19 Å³ per atom, which is 32 meV per atom lower, and which the energy above the hull doesn't count.", "Another structure of this formula, one from Alexandria in space group Cmmm, lies 26 meV per atom below the crystal.", "In its magnetic order, a distortion strains the crystal by up to 0.2% and shifts atoms by up to 0.01 Å, which is averaged out in the structure that is given."]}, "run_times": {"this_property": ["Our DFT code, r²SCAN single point with Bader charges (12 atoms, 486 k-points, spin-polarised): 88 s on 16 vCPUs (AMD EPYC)."]}}